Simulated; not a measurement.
{"formula": "Nb3CoAl3Si2", "space_group": "P-62m", "property": "relaxed structure and formation energy", "method": {"name": "r²SCAN", "program": "dft", "known_error": "On alloys and other crystals with few anions or none in our tests, it missed measured formation enthalpies by 0.05 eV per atom and volumes by 1.5% on average. Its competing phases and elements may have used any of our builds. Put on one zero, their energies agreed within 0.13 meV per atom in nine of ten, but about one magnetic run in fifty ended in another state."}, "notes": ["A learned potential took the relaxation's first steps, and DFT finished it. No distortion of lower symmetry was looked for, except any that an order of spins or orbitals brings, so the crystal may be unstable against one.", "The hull is built from a list of measured and predicted phases of these elements, in the same method. Most of those were relaxed by a learned potential and then loosely by DFT, which in a few left the potential's cell as it was.", "In our tests the cohesive energies of 22 transition metals missed by 0.4 eV per atom on average, and a compound carries its elements' errors in proportion.", "The states at the Fermi level are averaged over about 0.1 eV.", "Our list of phases has no other structure of this formula, so none was compared.", "r²SCAN puts the magnetic metals Cr, Fe and Co too low in energy beside many of their compounds, so one that has been made can seem unstable, most of all where that element is among its competing phases. In our tests, the formation energies of CoSb, Co₂P, Zr₂Co, HfCo₂, FeGe, FeSi and Cr₃Si lay about 0.1 to 0.2 eV per atom above measured ones, but those of Pt's alloys with Cr or Fe (CrPt₃, FePt, FePt₃ and Fe₃Pt) lay about as far below."], "values": {"formation_energy_eV_per_atom": -0.513, "energy_above_hull_meV_per_atom": 82, "cohesive_energy_eV_per_atom": 5.42, "band_gap_eV": 0.0, "states_at_fermi_level_per_eV_per_atom": 0.38, "unenhanced_sommerfeld_coefficient_mJ_per_K2_per_mol_of_atoms": 0.88, "density_g_per_cm3": 6.0, "volume_Å3_per_atom": 14.61, "magnetic_order": "none", "dimensions_of_bonding": 3, "is_polar": false, "nearest_neighbours_Å": {"Co–Al": 2.38, "Al–Si": 2.53, "Nb–Si": 2.66}, "neighbours": {"Nb": "4 Si at 2.66 Å, 1 Co at 2.66 Å, 6 Al (2 at 2.89 and 4 at 2.92 Å) and 6 Nb (4 at 3.45 and 2 at 3.53 Å)", "Co": "6 Al at 2.38 Å and 3 Nb at 2.66 Å", "Al": "2 Co at 2.38 Å, 2 Si at 2.53 Å, 2 Al at 2.78 Å and 6 Nb (2 at 2.89 and 4 at 2.92 Å)", "Si": "3 Al at 2.53 Å and 6 Nb at 2.66 Å"}, "shortest_distances_of_other_pairs_Å": {"Co–Co": 3.53, "Si–Si": 3.53}, "lowest_mixture_of_other_formulas": [{"formula": "NbAl3", "space_group": "I4/mmm", "share_of_atoms": 0.39, "formation_energy_eV_per_atom": -0.481, "structure_is_from": "the Materials Project"}, {"formula": "Nb5Si3", "space_group": "I4/mcm", "share_of_atoms": 0.265, "formation_energy_eV_per_atom": -0.738, "structure_is_from": "the Materials Project"}, {"formula": "Nb4Co4Si7", "space_group": "I4/mmm", "share_of_atoms": 0.263, "formation_energy_eV_per_atom": -0.639, "structure_is_from": "the Materials Project"}, {"formula": "CoAl", "space_group": "Pm-3m", "share_of_atoms": 0.082, "formation_energy_eV_per_atom": -0.537, "structure_is_from": "the Materials Project"}], "energy_above_that_mixture_meV_per_atom": 82}, "structure": {"cell": {"a": 6.557, "c": 3.531}, "sites": [["Nb", "3f", 0.4059, 0, 0], ["Co", "1a", 0, 0, 0], ["Al", "3g", 0.7555, 0, 0.5], ["Si", "2d", "1/3", "2/3", 0.5]], "relaxed_in": "r²SCAN", "before_relaxation": {"source": "a calculated one from the Alexandria database", "space_group": "P-62m", "cell": {"a": 6.608, "c": 3.538}, "sites": [["Nb", "3f", 0.4065, 0, 0], ["Co", "1a", 0, 0, 0], ["Al", "3g", 0.7546, 0, 0.5], ["Si", "2d", "1/3", "2/3", 0.5]]}}, "notes_on_the_results": {"notes": ["The formation energy is relative to bcc Nb, ferromagnetic fcc Co (lower in r²SCAN than its usual form), fcc Al and diamond Si.", "No lower state came from starting with parallel or opposed spins."]}, "run_times": {"relaxation_and_ground_state": ["The learned potential PET-OMat, first guess at the structure, which DFT may not use (9 atoms): 8 s on 4 vCPUs (Intel Xeon).", "r²SCAN single point, 8 runs: from 11 s (9 atoms, 270 k-points, spin-polarised, light settings) to 42 s (18 atoms, 135 k-points, spin-polarised, light settings) on 4 vCPUs, summing to 2.9 min.", "r²SCAN single point, 2 runs (18 atoms, 180 k-points, spin-polarised, light settings): 18 to 30 s each on 16 vCPUs.", "r²SCAN relaxation (9 atoms, 360 k-points, 5 steps): 25 s on 4 vCPUs (Intel Xeon).", "r²SCAN single point with band energies (9 atoms, 396 k-points, bands at 158 k-points): 13 s on 4 vCPUs (AMD EPYC).", "Together these used 28 vCPU-minutes."]}}